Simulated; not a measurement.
{"film": "amorphous Ga–Zn oxide (Ga:Zn = 1:1)", "defect": "none", "method": "Plane-wave PAW DFT in VASP 6.6.1, with the potentials In_d, Ga_d_GW, Zn, O and H, at 450 eV, in a periodic amorphous cell of about 72 metal atoms, made self-consistent at the one k-point (¼, ¼, ¼). Each run begins with a rough one in PBEsol, which in a charged cell gives a BRMIX warning, as it starts from neutral atoms. Every run is a single point at a structure that r²SCAN relaxed in our DFT code, in a cell that a learned potential had quenched. The O K edge is the absorption of X-rays by one O's 1s electron, in the dipole approximation, as the mean of three polarisations. The cell is made self-consistent, without spin, with a whole 1s electron or half of one taken from that O and from the cell, in the meta-GGA r²SCAN or LAK. With that density held, the empty levels are found at four special k-points. A line's energy is its level, plus the cost in total energy of the whole hole in the same functional, plus one constant for each method, which puts crystalline ZnO's highest peak at 537.6 eV, the median of seven published spectra, which span 1.1 eV. Lines are Gaussians, 1 eV wide at half height, and there are no vibrations or excitations of a second electron. Everything is for 528 to 548 eV. The edge is where the cross-section first reaches 0.25 Mb, the mean energy is weighted by it, and a peak is a maximum that stands out by 3% of the highest. An initial-state shift is the depth of r²SCAN's 1s level with no hole, less the mean in the perfect cell. The O were drawn at random. In, Ga and Zn count as bonded to O within 2.65, 2.35 and 2.5 Å, and to H within 2.45, 2.2 and 2.25, and H to O within 1.3.", "film's_making": "The film is modelled by 8 cubic, periodic and stoichiometric cells of 162 atoms, with no surface and no hydrogen of their own. A learned potential cooled each from a melt, at 10 K/ps from 1,900 to 700 K, at no pressure. r²SCAN relaxed the cells to zero pressure, though a cube keeps a shear stress of about 1 GPa, and aged them: it put a vacancy (neutral, and +2) or a proton at each O, or a hydride beside each metal atom, relaxed, undid that and relaxed again, and kept any form that was over 0.04 eV lower with no O–O or metal–metal bond. A wider search can still find lower ones. A sputtered or ALD film isn't made so, and its structure may differ.", "known_errors": "At three sites in r²SCAN with a whole hole, a 3×3×3 mesh in place of the four k-points changed the cross-section by 1% on average, and moved the edge and peaks by at most 0.1 eV, though a faint peak can come or go. No larger cell was tried, and no second code has repeated a spectrum.", "lab_check": "Six measured peaks of crystalline β-Ga₂O₃, In₂O₃ and Mg(OH)₂ were compared with our nearest ones. On the scale that we had fixed beforehand, from the highest peaks of ZnO and MgO, r²SCAN's with a whole hole were 1.0 eV off on average, or 30% of the peaks' spacing, which misses our bar of 15%. That matched different peaks of MgO, so after seeing the spectra we set the scale here on ZnO alone. On it the miss is 0.5 eV (15%) with a whole hole in either functional, which is no fresh test. Half a hole does as well on the oxides, but gives no separate first peak in the hydroxide. The heights weren't checked, and we found no measured spectrum of a film like these or of a defect.", "series": "O K edges: perfect cells of amorphous Ga–Zn oxide (Ga:Zn = 1:1)", "cell": {"name": "cell 7", "atoms": "Ga36 Zn36 O90", "side_Å": 12.69, "film's_density_g/cm³": 5.17}, "atoms": [{"O": "atom 119", "neighbours_(and_how_many_O_each_metal_has)": "Ga at 1.83 Å (4 O), Ga at 1.90 Å (4 O), Ga at 1.93 Å (5 O)", "initial-state_shift_in_r²SCAN_eV": 0.28, "cross-section_in_Mb_at_every_0.5_eV_from_528_eV": {"r²SCAN, whole hole": "0.00 0.00 0.00 0.00 0.00 0.00 0.00 0.00 0.02 0.08 0.25 0.58 1.00 1.19 1.08 1.02 1.10 1.16 1.04 0.78 0.64 0.66 0.70 0.70 0.62 0.52 0.47 0.46 0.45 0.47 0.46 0.37 0.32 0.30 0.30 0.29 0.27 0.28 0.32 0.34 0.38"}, "peaks_in_eV_(and_Mb)": {"r²SCAN, whole hole": "534.5 (1.19), 536.5 (1.16), 539.2 (0.71)", "r²SCAN, half a hole": "536.5 (1.45), 542.4 (0.68)", "LAK, whole hole": "534.4 (1.10), 536.4 (1.16), 539.1 (0.68)"}, "edge_eV": {"r²SCAN, whole hole": 533.0, "r²SCAN, half a hole": 533.11, "LAK, whole hole": 532.87}, "mean_energy_eV": {"r²SCAN, whole hole": 538.7, "r²SCAN, half a hole": 539.19, "LAK, whole hole": 538.65}}, {"O": "atom 151", "neighbours_(and_how_many_O_each_metal_has)": "Ga at 1.88 Å (5 O), Ga at 1.89 Å (4 O), Zn at 1.95 Å (5 O), Zn at 2.47 Å (5 O)", "initial-state_shift_in_r²SCAN_eV": -0.38, "cross-section_in_Mb_at_every_0.5_eV_from_528_eV": {"r²SCAN, whole hole": "0.00 0.00 0.00 0.00 0.00 0.00 0.02 0.06 0.17 0.34 0.60 0.95 1.09 0.98 0.87 0.73 0.60 0.57 0.62 0.63 0.60 0.63 0.65 0.69 0.78 0.85 0.82 0.74 0.65 0.55 0.45 0.42 0.42 0.43 0.42 0.39 0.36 0.37 0.38 0.39 0.40"}, "peaks_in_eV_(and_Mb)": {"r²SCAN, whole hole": "533.9 (1.09), 537.3 (0.63), 540.6 (0.85)", "r²SCAN, half a hole": "534.6 (1.04), 540.3 (1.02)", "LAK, whole hole": "533.9 (1.04), 537.4 (0.62), 540.5 (0.81)"}, "edge_eV": {"r²SCAN, whole hole": 532.26, "r²SCAN, half a hole": 532.26, "LAK, whole hole": 532.2}, "mean_energy_eV": {"r²SCAN, whole hole": 539.07, "r²SCAN, half a hole": 539.43, "LAK, whole hole": 539.06}}, {"O": "atom 147", "neighbours_(and_how_many_O_each_metal_has)": "Ga at 1.84 Å (4 O), Zn at 1.99 Å (5 O), Zn at 2.05 Å (4 O), Zn at 2.11 Å (4 O)", "initial-state_shift_in_r²SCAN_eV": -0.08, "cross-section_in_Mb_at_every_0.5_eV_from_528_eV": {"r²SCAN, whole hole": "0.00 0.00 0.00 0.00 0.00 0.00 0.01 0.04 0.12 0.29 0.51 0.79 0.99 1.04 1.07 1.08 1.04 0.92 0.79 0.74 0.66 0.58 0.58 0.55 0.50 0.54 0.61 0.65 0.66 0.65 0.60 0.48 0.39 0.33 0.29 0.31 0.35 0.35 0.32 0.29 0.28"}, "peaks_in_eV_(and_Mb)": {"r²SCAN, whole hole": "535.5 (1.08), 542.1 (0.66), 546.2 (0.35)", "r²SCAN, half a hole": "535.9 (1.24), 542.3 (0.87)", "LAK, whole hole": "535.3 (1.07), 542.1 (0.63), 546.2 (0.35)"}, "edge_eV": {"r²SCAN, whole hole": 532.4, "r²SCAN, half a hole": 532.38, "LAK, whole hole": 532.23}, "mean_energy_eV": {"r²SCAN, whole hole": 538.74, "r²SCAN, half a hole": 539.12, "LAK, whole hole": 538.69}}, {"O": "atom 111", "neighbours_(and_how_many_O_each_metal_has)": "Ga at 1.83 Å (4 O), Zn at 1.94 Å (4 O), Zn at 1.99 Å (4 O)", "initial-state_shift_in_r²SCAN_eV": -0.26, "cross-section_in_Mb_at_every_0.5_eV_from_528_eV": {"r²SCAN, whole hole": "0.00 0.00 0.00 0.00 0.00 0.00 0.03 0.08 0.17 0.37 0.63 0.83 1.01 1.18 1.13 0.95 0.86 0.84 0.86 0.85 0.80 0.72 0.57 0.46 0.41 0.45 0.49 0.44 0.39 0.35 0.33 0.30 0.28 0.27 0.28 0.32 0.37 0.42 0.46 0.47 0.46"}, "peaks_in_eV_(and_Mb)": {"r²SCAN, whole hole": "534.6 (1.20), 540.9 (0.49)", "r²SCAN, half a hole": "534.8 (1.12), 537.0 (1.16), 540.8 (0.65)", "LAK, whole hole": "534.6 (1.15), 540.8 (0.47)"}, "edge_eV": {"r²SCAN, whole hole": 532.23, "r²SCAN, half a hole": 532.19, "LAK, whole hole": 532.12}, "mean_energy_eV": {"r²SCAN, whole hole": 538.52, "r²SCAN, half a hole": 538.83, "LAK, whole hole": 538.49}}, {"O": "atom 156", "neighbours_(and_how_many_O_each_metal_has)": "Ga at 1.83 Å (4 O), Ga at 1.88 Å (4 O), Zn at 1.97 Å (5 O)", "initial-state_shift_in_r²SCAN_eV": 0.19, "cross-section_in_Mb_at_every_0.5_eV_from_528_eV": {"r²SCAN, whole hole": "0.00 0.00 0.00 0.00 0.00 0.00 0.00 0.02 0.07 0.20 0.43 0.71 1.04 1.30 1.31 1.13 0.90 0.77 0.73 0.77 0.91 0.92 0.72 0.55 0.46 0.37 0.29 0.25 0.26 0.31 0.37 0.35 0.35 0.40 0.45 0.47 0.47 0.48 0.44 0.42 0.45"}, "peaks_in_eV_(and_Mb)": {"r²SCAN, whole hole": "534.7 (1.33), 538.3 (0.94), 546.4 (0.48)", "r²SCAN, half a hole": "535.6 (1.38), 538.3 (1.16), 542.7 (0.45), 546.1 (0.54)", "LAK, whole hole": "534.7 (1.30), 538.1 (0.90), 546.2 (0.46)"}, "edge_eV": {"r²SCAN, whole hole": 532.63, "r²SCAN, half a hole": 532.75, "LAK, whole hole": 532.54}, "mean_energy_eV": {"r²SCAN, whole hole": 538.79, "r²SCAN, half a hole": 539.17, "LAK, whole hole": 538.74}}, {"O": "atom 85", "neighbours_(and_how_many_O_each_metal_has)": "Ga at 1.87 Å (4 O), Zn at 1.97 Å (4 O), Zn at 2.05 Å (4 O), Zn at 2.07 Å (4 O)", "initial-state_shift_in_r²SCAN_eV": 0.31, "cross-section_in_Mb_at_every_0.5_eV_from_528_eV": {"r²SCAN, whole hole": "0.00 0.00 0.00 0.00 0.00 0.00 0.00 0.01 0.04 0.13 0.33 0.63 0.89 1.09 1.21 1.22 1.22 1.26 1.24 1.07 0.88 0.66 0.49 0.45 0.46 0.45 0.47 0.46 0.40 0.38 0.35 0.29 0.26 0.27 0.31 0.33 0.33 0.33 0.33 0.32 0.32"}, "peaks_in_eV_(and_Mb)": {"r²SCAN, whole hole": "536.7 (1.27)", "r²SCAN, half a hole": "537.0 (1.59)", "LAK, whole hole": "536.7 (1.23)"}, "edge_eV": {"r²SCAN, whole hole": 532.83, "r²SCAN, half a hole": 532.8, "LAK, whole hole": 532.73}, "mean_energy_eV": {"r²SCAN, whole hole": 538.47, "r²SCAN, half a hole": 538.89, "LAK, whole hole": 538.41}}, {"O": "atom 128", "neighbours_(and_how_many_O_each_metal_has)": "Ga at 1.88 Å (4 O), Zn at 1.97 Å (4 O), Ga at 2.00 Å (6 O)", "initial-state_shift_in_r²SCAN_eV": -0.01, "cross-section_in_Mb_at_every_0.5_eV_from_528_eV": {"r²SCAN, whole hole": "0.00 0.00 0.00 0.00 0.00 0.00 0.02 0.06 0.17 0.38 0.65 0.87 1.04 1.22 1.31 1.11 0.82 0.66 0.61 0.64 0.69 0.70 0.66 0.59 0.56 0.48 0.38 0.37 0.41 0.41 0.36 0.34 0.36 0.39 0.37 0.35 0.36 0.37 0.38 0.38 0.37"}, "peaks_in_eV_(and_Mb)": {"r²SCAN, whole hole": "534.9 (1.31), 538.4 (0.70), 542.1 (0.42)", "r²SCAN, half a hole": "535.2 (1.43), 538.5 (0.86)", "LAK, whole hole": "534.9 (1.30), 538.2 (0.65), 542.1 (0.42), 544.5 (0.38)"}, "edge_eV": {"r²SCAN, whole hole": 532.21, "r²SCAN, half a hole": 532.2, "LAK, whole hole": 532.12}, "mean_energy_eV": {"r²SCAN, whole hole": 538.5, "r²SCAN, half a hole": 538.81, "LAK, whole hole": 538.44}}, {"O": "atom 91", "neighbours_(and_how_many_O_each_metal_has)": "Ga at 1.82 Å (4 O), Zn at 1.91 Å (4 O), Zn at 2.04 Å (4 O)", "initial-state_shift_in_r²SCAN_eV": -0.46, "cross-section_in_Mb_at_every_0.5_eV_from_528_eV": {"r²SCAN, whole hole": "0.00 0.00 0.00 0.00 0.00 0.01 0.04 0.11 0.26 0.47 0.72 0.90 0.88 0.79 0.81 0.87 0.90 1.03 1.11 0.96 0.73 0.58 0.54 0.49 0.43 0.41 0.41 0.42 0.40 0.37 0.36 0.36 0.37 0.41 0.40 0.36 0.35 0.36 0.36 0.33 0.32"}, "peaks_in_eV_(and_Mb)": {"r²SCAN, whole hole": "533.7 (0.91), 536.9 (1.11), 544.7 (0.42)", "r²SCAN, half a hole": "537.0 (1.33), 544.2 (0.49)", "LAK, whole hole": "533.6 (0.90), 536.8 (1.09), 544.6 (0.41)"}, "edge_eV": {"r²SCAN, whole hole": 531.98, "r²SCAN, half a hole": 532.0, "LAK, whole hole": 531.89}, "mean_energy_eV": {"r²SCAN, whole hole": 538.48, "r²SCAN, half a hole": 538.83, "LAK, whole hole": 538.4}}], "mean_spectrum_of_those_atoms": {"cross-section_in_Mb_at_every_0.5_eV_from_528_eV": {"r²SCAN, whole hole": "0.00 0.00 0.00 0.00 0.00 0.00 0.01 0.05 0.13 0.28 0.52 0.78 0.99 1.10 1.10 1.01 0.93 0.90 0.87 0.80 0.74 0.68 0.61 0.56 0.53 0.51 0.49 0.47 0.45 0.44 0.41 0.36 0.34 0.35 0.35 0.35 0.36 0.37 0.37 0.37 0.37", "r²SCAN, half a hole": "0.00 0.00 0.00 0.00 0.00 0.01 0.03 0.07 0.15 0.27 0.44 0.61 0.77 0.93 1.04 1.09 1.11 1.12 1.09 1.00 0.94 0.89 0.81 0.75 0.71 0.66 0.63 0.61 0.60 0.58 0.51 0.45 0.43 0.43 0.42 0.41 0.43 0.43 0.42 0.42 0.42", "LAK, whole hole": "0.00 0.00 0.00 0.00 0.00 0.00 0.02 0.06 0.15 0.32 0.55 0.80 0.97 1.06 1.06 0.98 0.90 0.88 0.84 0.77 0.70 0.64 0.58 0.53 0.50 0.49 0.47 0.45 0.44 0.43 0.40 0.36 0.34 0.35 0.35 0.35 0.35 0.36 0.37 0.36 0.36"}, "peaks_in_eV_(and_Mb)": {"r²SCAN, whole hole": "534.7 (1.11)", "r²SCAN, half a hole": "536.5 (1.12)", "LAK, whole hole": "534.7 (1.08)"}, "edge_eV": {"r²SCAN, whole hole": 532.41, "r²SCAN, half a hole": 532.42, "LAK, whole hole": 532.32}, "mean_energy_eV": {"r²SCAN, whole hole": 538.66, "r²SCAN, half a hole": 539.04, "LAK, whole hole": 538.61}}, "run_times": ["r²SCAN ground state, with core levels and field gradients, in VASP (162 atoms): 645 s on 16 vCPUs (AMD EPYC).", "r²SCAN single point with a core hole, and its absorption at that density, in VASP, 8 runs (162 atoms): 1,636 to 2,754 s each on 16 vCPUs (AMD EPYC, Intel Xeon).", "r²SCAN single point with half a core hole, and its absorption at that density, in VASP, 8 runs (162 atoms): 1,667 to 2,413 s each on 16 vCPUs (AMD EPYC).", "LAK single point with a core hole, and its absorption at that density, in VASP, 8 runs (162 atoms): 1,705 to 2,025 s each on 16 vCPUs (AMD EPYC, Intel Xeon).", "LAK ground state, with core levels and field gradients, in VASP (162 atoms): 380 s on 16 vCPUs (AMD EPYC)."]}